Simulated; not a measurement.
{"formula": "Fe6Ni2Pt", "space_group": "C2/m", "property": "magnetic moments under pressure", "method": {"name": "r²SCAN, from cells of slightly less and more volume with the shape and atoms relaxed, at 0 K", "program": "dft", "known_error": "In our tests of r²SCAN on three strongly magnetic metals, the net moment's fall with pressure was within 12% of the measured one in two of them, but three times too small in YFe₂, and in 29 crystals whose d ln m/d ln V was 1 or more, another meta-GGA found no magnetic order in half, and typically differed by a factor of two in the rest."}, "notes": ["The values leave out spin–orbit coupling.", "The remaining notes are on the crystal's structure and ground state.", "r²SCAN puts the magnetic metals Cr, Fe and Co too low in energy beside many of their compounds, so one that has been made can seem unstable, most of all where that element is among its competing phases.", "r²SCAN can give a metal moments that are too large, or that the real one lacks, and can choose the wrong order."], "values": {"log_moment_slope_with_log_volume": 0.46, "hydrostatic_bulk_modulus_GPa": 191}, "structure": {"cell": {"a": 11.674, "b": 3.225, "c": 6.091, "beta": 108.33}, "sites": [["Fe", "4i", 0.1095, 0, 0.6687], ["Fe", "4i", 0.2205, 0, 0.3365], ["Fe", "4i", 0.3298, 0, 0.9951], ["Ni", "4i", 0.4425, 0, 0.647], ["Pt", "2a", 0, 0, 0]], "relaxed_in": "r²SCAN", "starting_structure": "a calculated one from the Alexandria database"}, "ground_state": {"method": "r²SCAN", "program": "dft", "energy_above_hull_meV_per_atom": 52, "magnetic_order": "ferromagnetic"}, "notes_on_the_results": {"notes": ["With 2% less and more volume (steps of 0.02 in ln V), and the shape and atoms relaxed, in the same magnetic order, the pressure changes by +4.02 and −3.61 GPa, which is a bulk modulus of 191 GPa. Each 1% of volume changes a by 0.23%, b by 0.53% and c by 0.25%, and the angles too.", "The integral of the spin density's size, which is 2.35 μB per atom, changes by −0.90% when squeezed and by +0.93% when stretched, so d ln m/d ln V is 0.46. The net moment changes by −0.132 and +0.145 μB per formula unit."]}, "run_times": {"this_property": ["r²SCAN relaxation in a fixed cell, 9 runs (9 atoms, 864 k-points, spin-polarised): from 26 s to 90 s (both of those: 3 steps) on 16 vCPUs, summing to 6.8 min."]}}